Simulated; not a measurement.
{"formula": "Mg4NiRh3", "space_group": "R-3m", "property": "plasma frequency and Fermi velocity", "method": {"name": "r²SCAN", "program": "The DFT code and BoltzTraP2 26.3.1", "known_error": "In our tests on 28 metals, its plasma frequencies missed the measured ones by 13% in the median and were mostly too high, most of all in the magnets Fe and FeSn, at 1.7 and 2.6 times the measured."}, "notes": ["BoltzTraP2 interpolated the bands from 512 irreducible k-points. The sums over the Fermi surface are at 300 K, without spin–orbit coupling. The plasma frequency is Drude's, unscreened. All electrons are taken to have one mean free path λ, which isn't calculated. Correlations that make electrons heavier are left out."], "values": {"plasma_frequency_eV": 5.9, "rms_fermi_velocity_1e5_m_per_s": 6.55, "resistivity_times_mean_free_path_1e-16_ohm_m2": 9.65}, "structure": {"cell": {"a": 4.342, "c": 21.281}, "sites": [["Mg", "6c", 0, 0, 0.1251], ["Mg", "6c", 0, 0, 0.3751], ["Ni", "3a", 0, 0, 0], ["Rh", "3b", 0, 0, 0.5], ["Rh", "6c", 0, 0, 0.2522]], "relaxed_in": "r²SCAN", "starting_structure": "a calculated one from the Alexandria database"}, "ground_state": {"method": "r²SCAN", "program": "dft", "energy_above_hull_meV_per_atom": 9, "magnetic_order": "none"}, "notes_on_the_results": {"notes": ["On their own k-mesh, these sums have 0.45 states per eV and atom at the Fermi level.", "The resistivity times λ is 9.67 × 10⁻¹⁶ Ω m² in the ab plane and 9.63 along c, with a harmonic mean of 9.65."]}, "run_times": {"this_property": ["r²SCAN single point with band energies (8 atoms, 500 k-points, bands at 88 k-points): 13 s on 4 vCPUs (AMD EPYC).", "r²SCAN single point with band energies, 4 runs (8 atoms, 500 k-points): from 11 s (bands at 213 k-points) to 19 s (bands at 320 k-points) on 16 vCPUs (AMD EPYC), summing to 53 s.", "BoltzTraP2, band interpolation and Boltzmann transport, 3 runs (8 atoms, 7 bands): from 12 s (213 irreducible k-points) to 15 s (512 irreducible k-points) on 4 vCPUs (AMD EPYC), summing to 40 s.", "Together these used 18 vCPU-minutes."]}}